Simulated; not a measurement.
{"material": "amorphous SiO₂/largely crystalline HfO₂ with an oxide layer of 75% Yb and 25% Sr", "family": "dipole layers between amorphous silica and largely crystalline hafnia", "design": {"dopant": "Yb", "codopant": "Sr", "share": 25}, "added_cations_1e14_per_cm2": {"Sr": 1.81, "Yb": 5.44}, "method": "Learned potentials made this structure. NEP89 quenched the two films, and PET-MAD relaxed them, and then, with every mass set to 25 u, melted the middle of the stack at 5000 K, held it at 3200 K for 4.5 ps, cooled it to 1400 K in 9 ps and then to 100 K, and relaxed it. r²SCAN in VASP at 420 eV (PAW, Γ point, dipole correction) then relaxed it for up to 12 steps, towards 0.12 eV/Å. Atoms tagged 0 stayed where the potentials put them, and those tagged 2 moved as one body. A threshold shift is the vacuum step of a blank, which is the same stack with a layer of HfO₂, less this stack's. The learned potential is poor for open 4f shells, so it melted Lu in place of Yb, and only the DFT relaxation tells the two apart. There Yb is trivalent, with its 4f electrons held in the core, so their levels are left out of the gap. Our DFT code has no PAW file of Eu, Gd or Yb with 4f in the core, so VASP calculated these cells. The undoped ones are our DFT code's.", "check_against_measurements": "This method missed its check: for six elements, differences between mean shifts were 0.32 V off, where 0.25 was allowed and predicting no change gives 0.44. That supports a large change's direction, and not its size. The other quantities are unchecked. Measured with Sr alone, in other stacks: the most negative of five caps of unknown dose (Kirsch et al., Applied Physics Letters, 2008), whose shifts were 0.25 to 0.6 V in size (Sivasubramani et al., VLSI Symposium 2007). No measured shift was compared for Yb.", "limits": "There is no silicon channel, gate metal or fixed charge, and the layer was put at the interface by hand. The potentials have no explicit long-range electrostatics. PET-MAD's energies favour large dipoles more than r²SCAN's do, so it probably exaggerates differences between layers. The slab's free faces can set its gap. The melt's height is fixed by an assumed volume for each oxide, which the added thickness mostly repeats.", "note": "This is one small glass. Its step scatters from glass to glass by 0.6 to 1.2 V, depending on the layer, so only the mean of many is a prediction. A state's shares are of its weight inside VASP's PAW spheres, and another division would give other shares.", "zero_of_the_shifts": "The blank only adds HfO₂ to HfO₂, which should shift nothing, yet its vacuum step lies 0.26 ± 0.05 V from that of the stack with no layer, for an unknown cause. So the zero of these shifts is unsure by about that much, and those from the blank were mostly more negative than the measured ones.", "threshold_shift_of_all_cells_V": {"mean": -0.468, "standard_error": 0.078, "cells": 127, "mean_from_the_stack_with_no_layer": -0.205}, "r2SCAN": {"vacuum_step_hafnia_less_silica_eV": -0.246, "slab_gap_eV": 4.133, "highest_filled_state_shares": {"O": 0.92, "Si": 0.0, "Hf": 0.06, "Yb": 0.02, "Sr": 0.0}, "lowest_empty_state_shares": {"O": 0.33, "Si": 0.13, "Hf": 0.42, "Yb": 0.11, "Sr": 0.01}, "threshold_shift_V": -1.325, "largest_force_left_eV_per_angstrom": 0.099, "dopants": {"Sr": {"effective_coordination_number": 6.0, "oxygen_bond_angstrom": 2.555, "share_of_its_oxygens_on_Si": 0.91, "share_of_its_oxygens_on_Hf": 0.27}, "Yb": {"effective_coordination_number": 5.11, "oxygen_bond_angstrom": 2.186, "share_of_its_oxygens_on_Si": 0.61, "share_of_its_oxygens_on_Hf": 0.61}}, "Si_O_Si_bridges": 38, "oxygens_on_one_Si": 20, "O_O_bonds": 0}, "structure_from_the_learned_potentials": {"cell_angstrom": [10.5, 10.5, 29.0], "elements": "O Si Si O O Si Si O O Si O O O O O O Si Si O O O O O Si O O O O O Si O O Si Si Si O O O O O Si O Si O O Si O Si O O O O O O Si Si Si O Si O Si O O O O O Si Si Si O O O O O O O Hf O O Hf Hf O Hf O Hf O O Hf O O O Hf O O Hf O Hf O O Hf O O O O Hf O O O Hf Hf O O O Hf O Hf O Hf O O O Hf O Hf O Hf O O O Hf O O Hf O O Hf O Hf O O O Hf O O O O O O O Yb O O O Yb O Yb O Yb O Sr Sr Yb Yb", "tags": "0111011010010010000011001111000001011000110100110100011000110100110110001221211212112121121222211112112222122112222121112112211212111221221121221111111111111111111", "positions_angstrom": [[3.617, 1.126, 7.451], [6.334, 8.876, 14.673], [8.108, 1.28, 12.155], [8.333, 0.942, 10.548], [2.63, 7.328, 5.624], [9.611, 6.747, 12.631], [1.122, 2.974, 10.382], [6.095, 4.151, 5.862], [8.206, 6.05, 13.057], [1.507, 3.139, 6.247], [9.418, 0.23, 6.078], [1.408, 7.475, 9.973], [2.141, 4.634, 6.008], [0.182, 6.115, 6.07], [6.117, 3.022, 10.237], [10.441, 2.784, 5.915], [6.279, 2.517, 6.052], [1.749, 6.162, 6.4], [7.219, 9.412, 6.93], [8.988, 1.961, 8.001], [10.414, 9.56, 14.99], [0.115, 1.763, 9.898], [2.459, 2.173, 5.351], [8.832, 9.543, 7.031], [6.351, 4.264, 13.046], [4.02, 8.653, 10.793], [0.785, 4.538, 9.79], [2.012, 4.989, 15.033], [9.32, 8.074, 6.635], [2.61, 7.685, 8.72], [4.846, 8.746, 6.391], [6.202, 2.205, 7.651], [6.778, 5.261, 6.852], [3.399, 5.844, 14.874], [9.443, 6.507, 7.006], [6.002, 9.963, 15.816], [8.661, 2.789, 12.632], [1.699, 2.822, 7.842], [9.465, 6.393, 8.638], [7.808, 2.2, 5.6], [0.407, 5.335, 14.933], [5.845, 6.645, 11.039], [3.26, 8.761, 6.168], [9.674, 8.362, 12.652], [5.09, 1.649, 5.335], [9.194, 1.832, 6.376], [2.599, 2.211, 10.038], [9.358, 9.458, 13.816], [9.324, 9.931, 8.53], [9.88, 6.234, 11.101], [3.969, 6.852, 9.034], [2.619, 8.9, 7.646], [6.53, 4.688, 8.352], [6.668, 0.994, 12.677], [2.931, 0.72, 14.351], [3.077, 2.262, 8.478], [6.088, 8.315, 7.297], [6.265, 6.781, 6.807], [0.32, 6.176, 9.741], [7.91, 9.07, 14.386], [3.602, 1.123, 5.82], [6.798, 7.337, 17.77], [8.343, 5.433, 6.507], [1.749, 6.509, 8.008], [4.388, 5.957, 18.57], [5.489, 8.804, 13.296], [5.746, 3.326, 8.729], [9.326, 0.97, 9.263], [5.024, 7.632, 10.056], [5.972, 8.356, 8.93], [3.092, 10.142, 5.318], [4.138, 3.494, 8.578], [6.278, 4.179, 17.796], [0.242, 7.897, 21.659], [0.291, 9.649, 23.614], [6.591, 0.964, 17.964], [1.657, 9.647, 22.139], [4.081, 2.739, 19.617], [4.759, 4.949, 15.039], [6.906, 2.64, 22.157], [0.192, 8.072, 19.495], [5.495, 0.895, 21.669], [2.538, 2.471, 18.303], [2.946, 0.414, 12.757], [9.498, 4.391, 23.249], [6.535, 6.026, 20.123], [8.35, 9.644, 23.679], [7.951, 2.698, 18.308], [1.559, 4.214, 18.008], [8.017, 4.39, 21.87], [7.578, 5.399, 15.851], [6.906, 6.141, 22.157], [3.093, 9.645, 23.673], [8.352, 6.144, 23.679], [1.657, 2.646, 22.136], [9.076, 0.93, 17.968], [8.742, 6.323, 17.38], [9.996, 3.988, 14.661], [2.975, 9.727, 15.039], [6.909, 9.642, 22.153], [6.723, 9.655, 19.892], [1.466, 6.189, 19.953], [5.536, 2.64, 23.63], [5.49, 4.39, 21.671], [1.656, 6.147, 22.139], [2.772, 7.897, 21.855], [9.274, 8.309, 17.661], [8.02, 7.892, 21.866], [9.496, 7.893, 23.249], [0.037, 4.416, 19.486], [6.069, 7.351, 15.176], [5.492, 7.886, 21.67], [8.35, 2.64, 23.682], [9.498, 0.894, 23.248], [5.537, 6.139, 23.63], [5.613, 1.373, 16.06], [0.24, 4.396, 21.657], [5.421, 4.417, 19.6], [3.578, 6.735, 16.233], [1.312, 9.723, 20.086], [0.293, 2.646, 23.615], [0.052, 0.868, 19.573], [6.728, 2.737, 19.962], [4.239, 4.394, 23.251], [5.535, 9.643, 23.62], [7.797, 3.989, 14.347], [9.562, 6.265, 19.271], [2.774, 0.895, 21.853], [9.407, 2.68, 19.763], [4.239, 7.893, 23.251], [4.271, 1.636, 14.604], [4.127, 1.531, 17.416], [5.159, 0.824, 19.452], [2.77, 4.399, 21.855], [0.292, 6.144, 23.615], [8.017, 9.746, 18.307], [0.245, 0.9, 21.657], [4.24, 0.893, 23.25], [9.336, 9.667, 19.794], [1.405, 2.557, 20.005], [8.023, 0.893, 21.862], [5.667, 5.946, 16.677], [3.094, 2.646, 23.666], [3.093, 6.147, 23.67], [9.121, 4.289, 17.883], [9.331, 0.434, 13.016], [0.306, 6.255, 13.605], [4.24, 9.684, 19.201], [7.2, 2.558, 15.633], [0.194, 2.246, 13.545], [1.435, 8.152, 17.886], [10.455, 6.134, 16.259], [1.602, 1.447, 14.926], [2.325, 6.25, 17.91], [1.315, 0.927, 17.92], [3.48, 8.826, 12.8], [1.16, 3.088, 11.976], [5.812, 6.351, 13.206], [3.568, 6.683, 13.498], [4.759, 2.217, 12.11], [7.638, 4.814, 10.81], [5.416, 7.866, 19.497], [1.361, 9.778, 16.448]]}, "structure_after_r2SCAN": {"cell_angstrom": [10.5, 10.5, 29.0], "elements": "O Si Si O O Si Si O O Si O O O O O O Si Si O O O O O Si O O O O O Si O O Si Si Si O O O O O Si O Si O O Si O Si O O O O O O Si Si Si O Si O Si O O O O O Si Si Si O O O O O O O Hf O O Hf Hf O Hf O Hf O O Hf O O O Hf O O Hf O Hf O O Hf O O O O Hf O O O Hf Hf O O O Hf O Hf O Hf O O O Hf O Hf O Hf O O O Hf O O Hf O O Hf O Hf O O O Hf O O O O O O O Yb O O O Yb O Yb O Yb O Sr Sr Yb Yb", "tags": "0111011010010010000011001111000001011000110100110100011000110100110110001221211212112121121222211112112222122112222121112112211212111221221121221111111111111111111", "positions_angstrom": [[3.617, 1.126, 7.451], [6.202, 9.053, 14.452], [7.99, 1.405, 12.084], [8.258, 0.979, 10.506], [2.63, 7.328, 5.624], [9.468, 6.908, 12.522], [1.092, 2.996, 10.354], [6.095, 4.151, 5.862], [8.065, 6.201, 12.919], [1.507, 3.139, 6.247], [9.418, 0.23, 6.078], [1.397, 7.487, 9.958], [2.141, 4.634, 6.008], [0.182, 6.115, 6.07], [6.142, 3.025, 10.225], [10.441, 2.784, 5.915], [6.279, 2.517, 6.052], [1.749, 6.162, 6.4], [7.219, 9.412, 6.93], [8.988, 1.961, 8.001], [10.382, 9.599, 14.776], [0.087, 1.764, 9.91], [2.459, 2.173, 5.351], [8.832, 9.543, 7.031], [6.256, 4.357, 12.963], [3.903, 8.743, 10.6], [0.763, 4.554, 9.749], [1.844, 5.182, 14.89], [9.32, 8.074, 6.635], [2.61, 7.685, 8.72], [4.846, 8.746, 6.391], [6.202, 2.205, 7.651], [6.778, 5.261, 6.852], [3.203, 6.072, 14.643], [9.443, 6.507, 7.006], [5.82, 10.174, 15.542], [8.564, 2.922, 12.498], [1.699, 2.822, 7.842], [9.465, 6.393, 8.638], [7.808, 2.2, 5.6], [0.235, 5.514, 14.844], [5.77, 6.698, 11.009], [3.26, 8.761, 6.168], [9.477, 8.525, 12.44], [5.09, 1.649, 5.335], [9.194, 1.832, 6.376], [2.574, 2.227, 10.029], [9.246, 9.576, 13.676], [9.324, 9.931, 8.53], [9.858, 6.27, 11.074], [3.969, 6.852, 9.034], [2.619, 8.9, 7.646], [6.53, 4.688, 8.352], [6.558, 1.142, 12.65], [2.819, 0.885, 14.144], [3.077, 2.262, 8.478], [6.088, 8.315, 7.297], [6.265, 6.781, 6.807], [0.31, 6.191, 9.729], [7.812, 9.207, 14.298], [3.602, 1.123, 5.82], [6.544, 7.505, 17.535], [8.343, 5.433, 6.507], [1.749, 6.509, 8.008], [4.109, 6.098, 18.26], [5.411, 8.943, 13.044], [5.746, 3.326, 8.729], [9.3, 0.97, 9.266], [4.981, 7.683, 10.022], [5.972, 8.356, 8.93], [3.092, 10.142, 5.318], [4.138, 3.494, 8.578], [6.004, 4.361, 17.499], [-0.051, 8.063, 21.334], [-0.002, 9.814, 23.289], [6.344, 1.114, 17.717], [1.364, 9.812, 21.814], [3.811, 2.904, 19.332], [4.556, 5.168, 14.802], [6.612, 2.806, 21.833], [-0.071, 8.235, 19.2], [5.201, 1.061, 21.344], [2.279, 2.622, 18.029], [2.832, 0.585, 12.552], [9.204, 4.557, 22.925], [6.23, 6.188, 19.814], [8.056, 9.81, 23.354], [7.697, 2.854, 18.001], [1.299, 4.335, 17.719], [7.724, 4.556, 21.546], [7.356, 5.58, 15.615], [6.612, 6.307, 21.832], [2.799, 9.811, 23.349], [8.058, 6.31, 23.354], [1.363, 2.812, 21.812], [8.816, 1.074, 17.673], [8.474, 6.498, 17.192], [9.851, 4.163, 14.533], [2.92, 9.883, 14.804], [6.616, 9.808, 21.828], [6.434, 9.807, 19.598], [1.188, 6.342, 19.622], [5.242, 2.806, 23.305], [5.197, 4.555, 21.346], [1.362, 6.313, 21.814], [2.478, 8.063, 21.53], [9.029, 8.451, 17.435], [7.727, 8.058, 21.541], [9.202, 8.059, 22.924], [-0.23, 4.562, 19.187], [5.882, 7.552, 14.992], [5.198, 8.052, 21.346], [8.057, 2.806, 23.358], [9.205, 1.059, 22.923], [5.243, 6.304, 23.305], [5.44, 1.551, 15.859], [-0.053, 4.561, 21.333], [5.138, 4.571, 19.303], [3.366, 6.99, 15.979], [1.027, 9.881, 19.774], [-0.0, 2.812, 23.29], [-0.222, 1.026, 19.263], [6.453, 2.912, 19.646], [3.946, 4.56, 22.926], [5.242, 9.808, 23.295], [7.68, 4.12, 14.263], [9.276, 6.417, 19.045], [2.481, 1.06, 21.528], [9.149, 2.829, 19.443], [3.946, 8.059, 22.926], [4.113, 1.855, 14.405], [3.898, 1.697, 17.142], [4.893, 0.997, 19.173], [2.477, 4.564, 21.53], [-0.002, 6.31, 23.291], [7.764, 9.897, 18.051], [-0.048, 1.066, 21.332], [3.947, 1.059, 22.925], [9.064, 9.836, 19.516], [1.133, 2.714, 19.702], [7.729, 1.058, 21.538], [5.422, 6.139, 16.469], [2.8, 2.811, 23.341], [2.8, 6.313, 23.346], [8.844, 4.465, 17.624], [9.215, 0.583, 12.958], [0.118, 6.515, 13.583], [3.963, 9.876, 18.889], [7.104, 2.715, 15.573], [0.048, 2.382, 13.472], [1.205, 8.306, 17.625], [10.304, 6.262, 16.201], [1.478, 1.544, 14.779], [2.017, 6.384, 17.571], [1.07, 1.085, 17.649], [3.377, 8.987, 12.62], [1.115, 3.168, 11.942], [5.712, 6.439, 13.121], [3.39, 6.861, 13.248], [4.656, 2.416, 12.026], [7.616, 4.869, 10.774], [5.112, 8.041, 19.209], [1.312, 9.93, 16.237]]}, "run_times": ["melt and quench of 2 cells with the learned potential PET-MAD, 64 runs (163 atoms): 2,283 to 5,986 s each on 4 vCPUs (AMD EPYC, Intel Xeon).", "r²SCAN relaxation in VASP, 127 runs (163 atoms): 1,312 to 5,011 s each on 16 vCPUs (AMD EPYC, Intel Xeon).", "HSE06 single point in VASP, 4 runs (163 atoms): 970 to 1,998 s each on 16 vCPUs (AMD EPYC)."]}